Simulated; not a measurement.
{"material": "amorphous InGaZnO₄", "defect": "interstitial Ag", "method": "These results are calculated by density functional theory, in the hybrid HSE06 unless a key names another functional. The film is modelled by 6 periodic cells, with no surface, which were chosen from 8 for a low energy and a wide gap. First the learned potential PET-MAD-S 1.6 quenched them from the melt at about 60 K/ps, with springs to keep hot anions from pairing. r²SCAN then aged each by keeping whichever of over 100 local disturbances lowered it, and r²SCAN+rVV10 relaxed it to zero stress. Plain r²SCAN then relaxed its atoms once more. Each site is a random hollow of a cell. The film only relaxes about the defect, and isn't melted or annealed with it, so an impurity that was there during growth may be bonded otherwise. The search can move the defect by a bond or more, and to another place at each charge. Our plane-wave PAW DFT code relaxed each charge at fixed volume and spin, first in r²SCAN (500 eV) from distorted starts and from the neighbouring charges' structures, and then in HSE06 (450 eV) from the best of those, at the k-point (¼, ¼, ¼), with Γ too for the band edges. Spin–orbit coupling and zero-point motion are left out. Charged cells have Kumagai and Oba's correction, and vertical levels that of Gake et al., both in our own code, with the film's dielectric constants from perturbation theory in r²SCAN, at Γ in one to three of its cells.", "known_error": "In our tests, mostly on vacancies, H and main-group guests in oxides and nitrides, a site's thermodynamic level in HSE06 moved by 0.05 eV in VASP at the same structures (root mean square), by 0.2 in a cell four times as large, and by 0.2 with 60% more starts, which moved a mean of six sites by 0.1. Most hardly moved, and a few by 1 eV or more. Those starts moved HSE06's vertical levels by 0.4 eV, and formation energies in both HSE06 and r²SCAN by 0.2, apart from two sites in Si₃N₄. Where we compared them, HSE06's gaps of such cells lay from about 1.5 eV under measured ones (SiO₂ and AlN) to about 1 over (Nb₂O₅), so whether a level near an edge is in a real film's gap isn't settled.", "check_against_measurements": "In HSE06, eleven vertical levels in amorphous oxides were 0.9 eV from measured absorption, photoemission and detrapping energies (root mean square), which misses our bar of 0.6, though an absorption also has the attraction that these leave out. The error in a change was 1.2 eV, against 2.1 for predicting none. HSE06's thermodynamic levels in two silicate glasses failed against redox potentials in melts: under 80% of pairs were in order, and changes were worse than predicting none. A melt compensates each charge and these cells don't, and the errors follow the defect's charge, by about 1 eV for each unit.", "definitions": "A level is the Fermi level at which two relaxed charges are equal in energy, whatever barrier lies between them. A vertical level keeps the atoms of its first charge, and has no attraction between electron and hole. Each method's edges are its own highest filled and lowest empty levels of the same cell with nothing added. They can be tail states, and they and the film's own traps can lie on the miscoordinated atoms that a fast quench leaves. U is the level at which a charge gains an electron less that at which it loses one. It is given only at sites where every carrier is on or beside the defect, and the spin on the Ag changes in both steps with no bond between anions made or broken, so its mean needn't be the difference of the mean levels. A carrier counts as spread if under about half of it lies in a sphere of 15 atoms' volume. So small a cell can't hold a shallow, hydrogen-like state. A state with no unpaired electron is spin-restricted. Each method has its own state of each charge, which is the lowest that it found, except that one with a spread carrier has to be 0.7 eV lower to count, and one with a carrier trapped elsewhere 0.5 eV. Charges that weren't tried can be lower, as the film itself can trap further carriers. A bond is any contact within 0.45 Å of the covalent radii's sum that no third atom bridges at over 80°. Formation energies have the Fermi level at the method's own valence edge, and exchange atoms with fcc Ag. They leave out what the glass itself gained, where undoing the defect shows a gain. If the Ag held all the change, its formal valence would be the charge. An atom's spin or share is that in its Voronoi cell.", "charges_tried": ["+3", "+2", "+1", "0", "−1"], "site": "4 of 6", "place_angstrom": [7.47, 3.41, 3.95], "the_host_cells_atoms_by_number_of_bonds_in_r2scan": {"Ga": {"4": 9, "5": 5, "6": 1}, "In": {"5": 5, "6": 10}, "O": {"3": 24, "4": 36}, "Zn": {"4": 11, "5": 4}}, "structure_before_relaxing_made_from_the_r2scan_host": {"lattice_angstrom": [[10.903, -0.011, -0.027], [-0.012, 10.698, -0.102], [-0.027, -0.1, 10.955]], "positions_angstrom": {"Ga1": [5.69, 5.49, 4.15], "Ga2": [9.83, 1.01, 4.79], "Ga3": [9.52, 4.23, 11.1], "Ga4": [4.11, -0.54, 3.29], "Ga5": [3.78, 9.61, 0.17], "Ga6": [2.34, 6.7, 9.95], "Ga7": [9.78, 8.36, 5.24], "Ga8": [8.16, 7.44, -0.08], "Ga9": [10.02, 4.22, 5.88], "Ga10": [1.46, 1.82, 6.13], "Ga11": [1.55, 4.39, 7.52], "Ga12": [-0.01, 6.71, 0.47], "Ga13": [7.14, 2.9, 5.71], "Ga14": [5.01, 8.21, 5.47], "Ga15": [5.27, 1.11, 8.09], "In16": [8.59, 1.51, 8.51], "In17": [2.72, 9.09, 8.07], "In18": [6.26, 4.55, 12.26], "In19": [7.21, 10.22, 10.59], "In20": [3.75, 6.66, 1.92], "In21": [1.58, 0.93, 1.96], "In22": [7.14, 10.53, 5.3], "In23": [9.68, 1.56, 0.81], "In24": [7.26, 4.57, 8.95], "In25": [11.16, 9.44, 10.3], "In26": [0.88, 8.36, 2.6], "In27": [9.12, 5.59, 3.28], "In28": [4.13, 5.8, 7.1], "In29": [4.2, 4.17, -1.23], "In30": [3.87, 2.98, 3.33], "O31": [9.85, 7.59, 10.16], "O32": [3.21, 2.49, 10.66], "O33": [10.76, 5.06, 7.33], "O34": [8.02, 0.63, 1.49], "O35": [9.54, 3.87, 1.92], "O36": [7.96, 1.67, 4.49], "O37": [6.08, 3.6, 10.45], "O38": [9.01, 0.54, 6.68], "O39": [3.69, 0.23, 8.37], "O40": [5.23, 7.38, 3.78], "O41": [9.3, 10.7, 9.89], "O42": [10.69, 9.85, 1.39], "O43": [1.63, 2.57, 7.81], "O44": [3.7, 7.79, 6.78], "O45": [4.45, 4.93, 2.85], "O46": [3.91, 9.66, 4.97], "O47": [2.21, 10.51, 0.02], "O48": [7.72, 8.63, 1.25], "O49": [5.56, 3.63, 4.93], "O50": [2.52, 4.99, 6.0], "O51": [9.61, 8.48, 7.1], "O52": [2.04, 9.99, 3.12], "O53": [8.32, 4.37, 5.25], "O54": [5.74, 2.71, 2.07], "O55": [2.07, 6.73, 3.03], "O56": [0.3, 5.04, -0.19], "O57": [-0.04, 4.95, 4.36], "O58": [3.71, 8.11, 9.82], "O59": [3.05, 5.4, 11.16], "O60": [10.59, 1.43, 3.07], "O61": [8.25, 6.23, 7.98], "O62": [0.65, 8.06, 4.85], "O63": [8.11, 5.48, 10.88], "O64": [6.79, 0.59, 8.94], "O65": [1.24, 7.59, 8.7], "O66": [5.65, 6.68, 0.85], "O67": [0.68, 2.01, 0.3], "O68": [3.73, 1.06, 2.41], "O69": [1.96, 3.17, 2.44], "O70": [5.79, 6.15, 5.9], "O71": [6.55, 8.85, 6.33], "O72": [7.79, 3.18, 7.49], "O73": [5.41, 5.67, 8.77], "O74": [10.7, 2.55, 5.58], "O75": [2.7, 5.26, 8.66], "O76": [1.02, 10.36, 8.58], "O77": [4.71, 2.93, 8.02], "O78": [8.9, 2.84, 10.13], "O79": [7.13, 5.43, 2.98], "O80": [0.73, 0.15, 5.84], "O81": [7.06, 8.27, 9.62], "O82": [9.15, 9.87, 4.26], "O83": [2.93, 2.13, 5.09], "O84": [6.08, 10.27, 3.39], "O85": [8.66, 7.05, 4.75], "O86": [10.09, 7.01, 2.05], "O87": [5.94, 1.32, 6.31], "O88": [4.17, 8.82, 1.79], "O89": [1.47, 7.77, 0.44], "O90": [5.23, 10.69, 0.02], "Zn91": [7.69, 8.19, 7.76], "Zn92": [10.29, 6.86, 8.16], "Zn93": [1.55, 6.1, 4.72], "Zn94": [0.2, 3.35, 3.21], "Zn95": [1.78, 3.77, 0.58], "Zn96": [10.51, 10.23, 7.29], "Zn97": [5.43, 7.18, 9.97], "Zn98": [4.33, 2.7, 6.2], "Zn99": [8.96, 9.74, 2.29], "Zn100": [1.98, 9.57, 5.04], "Zn101": [7.74, 6.07, 6.13], "Zn102": [6.83, 1.35, 2.84], "Zn103": [2.18, 1.23, 9.48], "Zn104": [4.72, 1.74, 0.7], "Zn105": [6.16, 8.3, 2.34], "Ag106": [7.47, 3.41, 3.95]}}, "gap_in_hse06_ev": 2.78, "gap_in_r2scan_ev": 1.63, "levels": [{"charges": "+3/+2", "above_valence_edge_in_hse06_ev": 0.91, "below_conduction_edge_in_hse06_ev": 1.87, "above_valence_edge_in_r2scan_ev": 0.27}, {"charges": "+2/+1", "above_valence_edge_in_hse06_ev": 1.05, "below_conduction_edge_in_hse06_ev": 1.74, "above_valence_edge_in_r2scan_ev": 0.28}, {"charges": "+1/0", "above_valence_edge_in_hse06_ev": null, "below_conduction_edge_in_hse06_ev": null, "notes_on_hse06": ["Here there is no value, as a carrier is spread over the cell at charge 0."]}, {"charges": "0/−1", "above_valence_edge_in_hse06_ev": null, "below_conduction_edge_in_hse06_ev": null, "notes_on_hse06": ["Here there is no value, as a carrier is spread over the cell at charge 0 and −1."]}], "vertical_levels": [{"from_charge": "+3", "to_charge": "+2", "above_valence_edge_in_hse06_ev": 2.44, "below_conduction_edge_in_hse06_ev": 0.34}, {"from_charge": "+2", "to_charge": "+3", "above_valence_edge_in_hse06_ev": -0.5, "below_conduction_edge_in_hse06_ev": 3.28, "notes_on_hse06": ["Here it lies within the valence band."]}, {"from_charge": "+2", "to_charge": "+1", "above_valence_edge_in_hse06_ev": 2.46, "below_conduction_edge_in_hse06_ev": 0.33}, {"from_charge": "+1", "to_charge": "+2", "above_valence_edge_in_hse06_ev": -0.35, "below_conduction_edge_in_hse06_ev": 3.14, "notes_on_hse06": ["Here it lies within the valence band."]}], "u_by_charge_in_hse06_ev": {"+2": 0.14}, "states_in_hse06": [{"charge": "+3", "unpaired_electrons": 0, "carriers": "on or beside the defect", "lowest_of_the_charges_tried_at_fermi_levels": "below 0.91 eV", "formation_energy_in_r2scan_ev": -0.82, "correction_included_in_hse06_ev": 1.81, "bonds_of_the_added_Ag": "O at 1.96, O at 1.97, O at 1.98, O at 2.04 Å", "other_minima": [{"uncorrected_energy_over_this_in_hse06_ev": 0.23, "unpaired_electrons": 0}, {"uncorrected_energy_over_this_in_hse06_ev": 1.16, "unpaired_electrons": 2, "carriers": "some trapped elsewhere in the film"}], "unpaired_electrons_tried_in_either_method": [0, 2], "starts": {"HSE06": 3, "r²SCAN": 25}, "largest_force_ev_per_angstrom": 0.016, "relaxed_positions_of_atoms_that_moved_over_0.15_angstrom": {"Ga2": [9.89, 0.91, 5.05], "Ga3": [9.54, 4.12, 10.96], "Ga4": [4.27, -0.67, 3.28], "Ga10": [1.35, 1.81, 6.43], "Ga11": [1.51, 4.51, 7.62], "Ga13": [6.97, 2.87, 5.62], "Ga15": [5.04, 1.26, 7.72], "In16": [8.16, 1.53, 8.26], "In18": [6.48, 4.6, 12.26], "In19": [7.16, 10.11, 10.41], "In21": [1.39, 0.94, 1.82], "In22": [7.17, 10.42, 5.12], "In23": [9.69, 1.25, 0.11], "In25": [11.42, 9.24, 10.3], "In26": [1.16, 8.27, 2.69], "In28": [4.19, 5.96, 7.2], "O34": [8.06, 0.56, 1.21], "O35": [9.38, 4.05, 1.83], "O38": [8.86, 0.41, 6.65], "O39": [3.5, 0.37, 8.11], "O40": [5.06, 7.26, 3.78], "O41": [8.99, 10.65, 9.37], "O42": [10.63, 10.22, 1.07], "O43": [1.65, 2.72, 7.97], "O45": [4.68, 4.71, 2.64], "O48": [7.83, 8.53, 1.18], "O49": [5.38, 3.63, 4.88], "O52": [1.94, 10.15, 3.05], "O54": [6.83, 2.86, 2.34], "O55": [2.15, 6.53, 3.08], "O57": [0.02, 4.86, 4.47], "O60": [10.49, 1.73, 3.38], "O62": [0.8, 8.1, 4.88], "O64": [6.31, 0.91, 9.07], "O65": [1.28, 7.74, 8.83], "O67": [0.62, 2.13, 0.2], "O68": [4.41, 1.06, 2.65], "O69": [2.08, 2.93, 2.37], "O72": [7.59, 3.28, 7.38], "O74": [10.55, 2.52, 5.97], "O75": [2.68, 5.42, 8.69], "O77": [4.59, 3.1, 7.84], "O78": [8.87, 2.82, 9.9], "O79": [7.18, 5.8, 2.98], "O80": [0.66, 0.17, 5.98], "O82": [9.28, 9.85, 4.19], "O83": [2.5, 2.4, 5.06], "O84": [6.25, 9.89, 3.28], "O85": [8.85, 7.0, 4.86], "O86": [10.25, 7.14, 2.18], "O87": [6.05, 1.25, 6.19], "O88": [3.97, 8.76, 1.84], "O90": [5.34, 10.71, 0.27], "Zn94": [0.87, 3.22, 3.86], "Zn96": [10.27, 10.22, 7.6], "Zn98": [3.82, 3.33, 6.13], "Zn100": [1.98, 9.79, 5.01], "Zn102": [6.35, 0.89, 2.21], "Zn103": [2.08, 1.33, 9.52], "Zn104": [5.17, 1.82, -0.33], "Zn105": [6.45, 7.91, 2.44], "Ag106": [8.68, 2.55, 2.91]}}, {"charge": "+2", "unpaired_electrons": 1, "carriers": "on or beside the defect", "lowest_of_the_charges_tried_at_fermi_levels": "above 0.91 eV and below 1.05 eV", "formation_energy_in_r2scan_ev": -0.55, "correction_included_in_hse06_ev": 0.95, "bonds_of_the_added_Ag": "O at 2.03, O at 2.04, O at 2.20 Å", "atoms_with_most_spin": [{"atom": "Ag106", "spin": 0.44}, {"atom": "O60", "spin": 0.3, "from_the_added_atom_angstrom": 2.2, "bonds": "Ga at 1.94, Zn at 2.01, Ag at 2.20 Å"}, {"atom": "O36", "spin": 0.1, "from_the_added_atom_angstrom": 2.0, "bonds": "Ga at 1.94, Ag at 2.04, Ga at 2.07, In at 2.16 Å"}], "other_minima": [{"uncorrected_energy_over_this_in_hse06_ev": 0.11, "unpaired_electrons": 1}], "unpaired_electrons_tried_in_either_method": [1], "starts": {"HSE06": 2, "r²SCAN": 22}, "largest_force_ev_per_angstrom": 0.032, "relaxed_positions_of_atoms_that_moved_over_0.15_angstrom": {"Ga2": [9.81, 0.93, 5.1], "Ga3": [9.54, 4.18, 10.94], "Ga5": [3.9, 9.71, 0.27], "Ga9": [9.91, 4.2, 5.98], "Ga10": [1.23, 1.76, 6.57], "Ga11": [1.49, 4.46, 7.64], "Ga13": [6.94, 2.89, 5.64], "Ga15": [5.06, 1.35, 7.85], "In16": [8.24, 1.61, 8.32], "In18": [6.4, 4.65, 12.17], "In19": [7.24, 10.2, 10.4], "In23": [9.83, 1.28, 0.2], "In24": [7.18, 4.73, 8.85], "In25": [11.46, 9.26, 10.33], "In26": [1.02, 8.24, 2.71], "In30": [4.21, 2.9, 2.95], "O32": [3.41, 2.53, 10.66], "O34": [8.14, 0.63, 1.26], "O35": [9.51, 4.09, 1.79], "O37": [6.05, 3.72, 10.35], "O38": [8.77, 0.38, 6.71], "O39": [3.58, 0.37, 8.27], "O41": [9.08, 10.7, 9.43], "O42": [10.69, 10.2, 1.12], "O43": [1.58, 2.69, 8.09], "O45": [4.65, 4.89, 2.61], "O49": [5.37, 3.56, 4.75], "O52": [1.87, 10.03, 3.11], "O54": [6.01, 2.63, 1.81], "O55": [2.18, 6.61, 3.14], "O57": [0.01, 4.8, 4.5], "O58": [3.74, 8.25, 9.87], "O60": [10.58, 1.65, 3.48], "O64": [6.38, 1.03, 9.16], "O65": [1.28, 7.75, 8.83], "O68": [3.82, 0.94, 2.52], "O69": [2.16, 3.1, 2.42], "O72": [7.53, 3.3, 7.41], "O74": [10.42, 2.47, 6.16], "O75": [2.66, 5.42, 8.67], "O77": [4.5, 3.16, 7.76], "O78": [8.99, 2.79, 9.95], "O80": [0.55, 0.11, 6.06], "O83": [2.33, 2.26, 5.18], "O84": [6.06, 10.06, 3.36], "O86": [10.21, 7.09, 2.12], "O90": [5.43, 10.7, 0.33], "Zn94": [0.96, 3.15, 3.94], "Zn96": [10.26, 10.2, 7.64], "Zn98": [3.79, 3.19, 5.95], "Zn99": [9.08, 9.81, 2.21], "Zn100": [1.85, 9.74, 5.07], "Zn102": [6.38, 0.78, 2.21], "Zn103": [2.17, 1.33, 9.61], "Zn104": [5.33, 1.98, -0.05], "Ag106": [8.69, 2.61, 2.91]}}, {"charge": "+1", "unpaired_electrons": 0, "carriers": "on or beside the defect", "lowest_of_the_charges_tried_at_fermi_levels": "above 1.05 eV", "formation_energy_in_r2scan_ev": -0.27, "correction_included_in_hse06_ev": 0.39, "bonds_of_the_added_Ag": "O at 2.23, O at 2.23, O at 2.39, Zn at 2.78 Å", "unpaired_electrons_tried_in_either_method": [0, 2], "starts": {"HSE06": 1, "r²SCAN": 15}, "largest_force_ev_per_angstrom": 0.022, "relaxed_positions_of_atoms_that_moved_over_0.15_angstrom": {"Ga4": [3.99, -0.67, 3.36], "In23": [9.79, 1.25, 0.69], "In25": [11.24, 9.31, 10.26], "O35": [9.68, 4.09, 1.96], "O36": [8.06, 1.65, 4.63], "O41": [9.31, 10.58, 9.78], "O64": [6.71, 0.72, 9.07], "O68": [3.83, 0.96, 2.51], "O78": [8.92, 2.66, 10.26], "O84": [6.04, 10.05, 3.44], "O90": [5.36, 10.74, 0.27], "Zn102": [6.18, 0.76, 2.26], "Zn104": [5.01, 1.97, 0.23], "Ag106": [8.02, 2.8, 2.71]}}, {"charge": "0", "unpaired_electrons": 1, "carriers": "some spread over the cell", "bonds_of_the_added_Ag": "O at 2.24, O at 2.24, O at 2.39, Zn at 2.77 Å", "atoms_with_most_spin": [{"atom": "In17", "spin": 0.04, "from_the_added_atom_angstrom": 8.6, "bonds": "O at 2.06, O at 2.06, O at 2.18, O at 2.22, O at 2.23 Å"}], "unpaired_electrons_tried_in_either_method": [1], "starts": {"HSE06": 2, "r²SCAN": 11}, "largest_force_ev_per_angstrom": 0.017, "relaxed_positions_of_atoms_that_moved_over_0.15_angstrom": {"Ga4": [3.99, -0.67, 3.36], "In23": [9.79, 1.25, 0.69], "In25": [11.24, 9.31, 10.26], "O35": [9.69, 4.09, 1.96], "O36": [8.06, 1.65, 4.63], "O41": [9.31, 10.58, 9.78], "O64": [6.72, 0.73, 9.07], "O68": [3.83, 0.95, 2.51], "O78": [8.93, 2.66, 10.25], "O84": [6.03, 10.05, 3.44], "O90": [5.36, 10.74, 0.26], "Zn102": [6.19, 0.76, 2.26], "Zn104": [5.01, 1.97, 0.22], "Ag106": [8.02, 2.79, 2.7]}}, {"charge": "−1", "unpaired_electrons": 0, "carriers": "some spread over the cell", "bonds_of_the_added_Ag": "O at 2.24, O at 2.24, O at 2.41, Zn at 2.77, In at 2.97 Å", "unpaired_electrons_tried_in_either_method": [0], "starts": {"HSE06": 2, "r²SCAN": 10}, "largest_force_ev_per_angstrom": 0.022, "relaxed_positions_of_atoms_that_moved_over_0.15_angstrom": {"Ga4": [3.99, -0.67, 3.36], "In23": [9.79, 1.25, 0.66], "In25": [11.25, 9.31, 10.26], "O35": [9.71, 4.1, 1.96], "O36": [8.06, 1.65, 4.61], "O39": [3.77, 0.26, 8.5], "O41": [9.31, 10.57, 9.77], "O64": [6.72, 0.73, 9.05], "O68": [3.83, 0.95, 2.51], "O78": [8.93, 2.67, 10.24], "O84": [6.03, 10.05, 3.43], "O90": [5.37, 10.74, 0.26], "Zn102": [6.19, 0.76, 2.25], "Zn104": [5.02, 1.97, 0.21], "Ag106": [8.04, 2.78, 2.68]}}]}